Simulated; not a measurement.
{"formula": "Tl2BiW3O12", "space_group": "R-3m", "property": "orbital make-up of the electronic states", "method": {"name": "r²SCAN, with Löwdin's projections of the states", "program": "our DFT code", "known_error": "In our tests on 61 crystals, our DFT code and VASP agreed within 0.05 eV on a centre and 1 point on a share nine times in ten, but another choice of orbitals often changes a share by 10 to 60% of itself, and typically moves a centre by 0.1 eV, or by 0.3 for an early metal's d and 0.7 for a metal's p."}, "notes": ["Our DFT code projects the states on free atoms' orbitals, made orthogonal by Löwdin's method, and our own script averages over energy, so counts and shares are approximate.", "A shell's centre is the mean energy of the middle 80% of its filled states, over all its element's atoms, and its marks are the means around their 10% and 90% points. Its count includes its share of the bonds, so a formally empty shell has one too.", "What a shell has below the lowest energy that is counted, as in the 2s bands of N, O and F, is left out, so its count can be short.", "Energies are from the Fermi level, and states are counted down to −12 eV, or −17 for Tl 6s and Bi 6s. A shell may have gaps between its marks, so its centre is a mean and needn't be a level. Weight in a distant band can pull a mark far out, and the centre too.", "Densities of states are of both spins, and are converged to about 5%, except beside narrow peaks and in dips. Those at the Fermi level are averaged over about 0.1 eV, so beside a steep edge they take in its tail.", "The rest of the states lies in shells that aren't named, such as most elements' outer s, or in no orbital, as between the atoms. Most metals' empty p shells aren't projected on, so their neighbours' counts and shares take in part of that weight.", "These states are calculated without spin–orbit coupling, which would split Bi 6p, Tl 6p and W 5d.", "The remaining notes are on the crystal's structure and ground state.", "Without a U, r²SCAN can turn an insulating oxide or halide with moments into a metal.", "r²SCAN can give a metal moments that are too large, or that the real one lacks, and can choose the wrong order."], "caution": "The crystal's structure or ground state is in some doubt; see the notes after the results.", "structure": {"cell": {"a": 7.366, "c": 18.517}, "sites": [["Tl", "6c", 0, 0, 0.346], ["Bi", "3a", 0, 0, 0], ["W", "9d", 0.5, 0, 0.5], ["O", "18h", 0.1201, 0.8799, 0.1772], ["O", "18h", 0.147, 0.853, 0.9348]], "relaxed_in": "r²SCAN", "starting_structure": "a calculated one from the Alexandria database"}, "values": {"filled_shells": {"Tl 6s": {"electrons_per_atom": 1.9, "centre_eV": -4.02, "lower_mark_eV": -6.0, "upper_mark_eV": -1.8}, "Tl 6p": {"electrons_per_atom": 0.4, "centre_eV": -3.47, "lower_mark_eV": -6.0, "upper_mark_eV": -1.8}, "Bi 6s": {"electrons_per_atom": 1.5, "centre_eV": -8.77, "lower_mark_eV": -10.5, "upper_mark_eV": -0.6}, "Bi 6p": {"electrons_per_atom": 1.1, "centre_eV": -5.12, "lower_mark_eV": -6.7, "upper_mark_eV": -2.7}, "W 5d": {"electrons_per_atom": 3.0, "centre_eV": -5.61, "lower_mark_eV": -7.6, "upper_mark_eV": -3.5}, "O 2p": {"electrons_per_atom": 4.8, "centre_eV": -3.75, "lower_mark_eV": -6.7, "upper_mark_eV": -1.8}}, "states_at_the_fermi_level_per_eV_per_atom": 0.16, "mean_states_per_eV_per_atom_in_ranges_from_the_fermi_level": {"−1.5 to 0 eV": 0.05, "−0.3 to 0 eV": 0.13, "0 to 0.3 eV": 0.15, "0 to 1.5 eV": 0.037}, "shares_at_the_fermi_level_percent": {"O 2p": 63, "Bi 6s": 22, "W 5d": 8, "Tl 6p": 2, "Tl 6s": 1, "the rest": 5}, "states_at_the_fermi_level_per_eV_per_atom_of_its_element": {"Tl 6s": 0.01, "Tl 6p": 0.027, "Bi 6s": 0.61, "Bi 6p": 0.003, "W 5d": 0.075, "O 2p": 0.15}}, "ground_state": {"method": "r²SCAN", "program": "our DFT code", "energy_above_hull_meV_per_atom": 92, "magnetic_order": "ferromagnetic", "kind_of_order_is_decided_in_this_method": false}, "notes_on_the_results": {"notes": ["Within 1.5 eV of the Fermi level the density of states, per eV and atom and averaged over about 0.1 eV, is highest (0.42) at the lower end of that range. Unaveraged, it is under 0.002, as in a gap or a very light band, from about −1.43 to −0.43 eV.", "The remaining notes are on the crystal's structure and ground state.", "The magnetic order is undecided, since the lowest states are too close to rank with confidence.", "The ground state's Fermi level lies about 0.4 eV above a gap of about 1.0 eV, with 1 electron between them for every 18 atoms, and about 0.7 eV below a gap of about 0.9 eV, with 1 hole between them for every 18 atoms."]}, "run_times": {"this_property": ["Our DFT code, r²SCAN single point with density of states (18 atoms, 6×6×6 k-mesh, 11×11×11 k-mesh for the density of states, spin-polarised): 3.9 min on 16 vCPUs (Intel Xeon)."]}}